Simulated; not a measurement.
{"formula": "Ni3Ag5", "space_group": "Cmmm", "property": "magnetic moments under pressure", "method": {"name": "r²SCAN, from cells of slightly less and more volume with the shape and atoms relaxed, at 0 K", "program": "dft", "known_error": "In our tests of r²SCAN on three strongly magnetic metals, the net moment's fall with pressure was within 12% of the measured one in two of them, but three times too small in YFe₂, and in 29 crystals whose d ln m/d ln V was 1 or more, another meta-GGA found no magnetic order in half, and typically differed by a factor of two in the rest."}, "notes": ["The remaining notes are on the crystal's structure and ground state.", "r²SCAN can give a metal moments that are too large, or that the real one lacks, and can choose the wrong order."], "caution": "Some of these results are doubtful; see the notes after them.", "structure": {"cell": {"a": 7.856, "b": 7.853, "c": 3.81}, "sites": [["Ni", "2a", 0, 0, 0], ["Ni", "4j", 0, 0.2327, 0.5], ["Ag", "2b", 0.5, 0, 0], ["Ag", "4e", 0.25, 0.25, 0], ["Ag", "4h", 0.2425, 0, 0.5]], "relaxed_in": "r²SCAN", "starting_structure": "a guess, made by putting other elements into a known structure and scaling its cell"}, "values": {"log_moment_slope_with_log_volume": 3.38, "hydrostatic_bulk_modulus_GPa": 127}, "ground_state": {"method": "r²SCAN", "program": "dft", "energy_above_hull_meV_per_atom": 286, "magnetic_order": "antiferromagnetic"}, "notes_on_the_results": {"notes": ["With 2% less and more volume (steps of 0.02 in ln V), and the shape and atoms relaxed, in the same magnetic order, the pressure changes by +2.70 and −2.37 GPa, which is a bulk modulus of 127 GPa. Each 1% of volume changes a by 0.44%, b by 0.31% and c by 0.25%.", "The integral of the spin density's size, which is 0.20 μB per atom, changes by −6.01% when squeezed and by +7.52% when stretched, so d ln m/d ln V is 3.38.", "Its elastic constants didn't settle whether the structure is mechanically stable, and these results are for it with its symmetry kept."]}, "run_times": {"this_property": ["r²SCAN relaxation in a fixed cell, 9 runs (16 atoms, 396 k-points, spin-polarised): from 57 s (1 step) to 5.4 min (3 steps) on 16 vCPUs, summing to 27 min."]}}